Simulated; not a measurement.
{"material": "amorphous Zr₀.₉Ba₀.₁O₁.₉ on 4H-SiC", "family": "amorphous insulators on GaN and silicon carbide", "design": {"channel": "4H-SiC", "host": "Zr", "guest": "Ba", "share": 0.1, "nitrogen": 0}, "what": "one cell of amorphous Zr₀.₉Ba₀.₁O₁.₉", "formula": "Ba3Zr31O65", "method": "Quenched from the melt with the learned potential PET-MAD, which also gave the vibrations, and relaxed with its cell in r²SCAN (our DFT code). The gap with vibrations is from one snapshot, so its difference from the gap at rest is noisy. A gap is at Γ. It passes over one filled level for every 20 anions, and up to as many empty ones that are spread over fewer than ten atoms. The optical permittivity is from r²SCAN in VASP.", "check_against_measurements": {"summary": "Barriers for holes were compared with 18 photoemission values from three groups, mostly of simple oxides on GaN. A change of insulator within one group's values was 0.63 eV off, against 1.03 eV for predicting no change, but among the metal oxides alone it was hardly better than predicting no change. Barriers for electrons failed the same check (1.6 eV off, no better than no change), and oxynitrides, the interface's own dipole and the other properties are unchecked.", "properties": {"barrier for holes": {"bar": "missed, with an error in a change of 0.63 eV, where 0.5 was allowed and predicting no change gives 1.03", "least_change_taken_as_resolved": "0.65 eV"}}, "failed": {"barrier for electrons": "an error in a change of 1.63 eV, against a bar of 0.50 and 1.60 for predicting no change"}}, "known_limit": "Against 12 measured cases on GaN and SiC, ten of this method's conduction edges were within about 0.8 eV, as often high as low. MgO's was about 3 eV too low, and that of an oxide of Al and Ti 1.5 eV too high. So a change in the barrier for electrons between insulators was no better than predicting none.", "caveats": ["By our own rule, a cell is partly crystallised if its cations' strongest Bragg peak is over half a perfect crystal's. Glassy ones have 0.15 to 0.4 of it, and some lie between.", "The hybrid's gaps of these glasses can miss those of real films by about 2 eV either way. Silica's is 9.9 eV against a measured 8.9 (Afanas'ev and Stesmans, 2000), and MgO's barriers on GaN are 2.3 eV for holes and 0.1 for electrons, against a measured 1.2 and 2.8 (Supardan and colleagues, 2019)."], "quench_ps": 14.4, "partly_crystallised": false, "density_g_cm3": 5.378, "optical_permittivity_zz": 4.417, "gap_ev": {"r2scan": 4.159, "hse06": 5.24, "dielectric_dependent_pbe0": 5.784, "dielectric_dependent_pbe0_with_vibrations": 5.337}, "cations": {"Ba": {"anions_around": 7.0, "median_bond_angstrom": 2.818}, "Zr": {"anions_around": 6.484, "median_bond_angstrom": 2.127}}, "largest_force_left_ev_angstrom": 0.051, "structure_from_learned_potential": {"lattice_angstrom": [[10.997, 0.0, 0.0], [0.0, 10.997, 0.0], [0.0, 0.0, 10.997]], "sites_fractional": [["Ba", 0.0369, 0.3177, 0.3168], ["Zr", 0.5021, 0.6154, 0.5794], ["Ba", 0.8354, 0.2156, 0.9767], ["Zr", 0.2195, 0.6967, 0.6409], ["Zr", 0.5887, 0.5715, 0.1036], ["O", 0.0492, 0.1712, 0.8475], ["O", 0.1827, 0.8794, 0.6395], ["Zr", 0.9659, 0.2375, 0.6803], ["O", 0.0698, 0.3131, 0.5509], ["O", 0.5816, 0.7389, 0.1918], ["O", 0.2752, 0.1338, 0.922], ["O", 0.1066, 0.541, 0.2221], ["O", 0.4928, 0.1011, 0.5966], ["Zr", 0.2779, 0.0239, 0.0742], ["O", 0.0446, 0.0932, 0.356], ["O", 0.0462, 0.6333, 0.688], ["O", 0.3817, 0.3719, 0.2091], ["O", 0.7247, 0.0755, 0.4321], ["Zr", 0.4711, 0.9105, 0.62], ["O", 0.5036, 0.6616, 0.9397], ["O", 0.5984, 0.4607, 0.5128], ["O", 0.7983, 0.3562, 0.3504], ["Zr", 0.0376, 0.8432, 0.9949], ["O", 0.8292, 0.527, 0.546], ["Zr", 0.4527, 0.4033, 0.3783], ["O", 0.3017, 0.6848, 0.8161], ["Zr", 0.9663, 0.524, 0.8288], ["Zr", 0.7099, 0.8774, 0.4377], ["O", 0.521, 0.9126, 0.4052], ["O", 0.3864, 0.6201, 0.1446], ["O", 0.732, 0.6539, 0.0058], ["O", 0.9559, 0.453, 0.0016], ["O", 0.2915, 0.8007, 0.2953], ["O", 0.2452, 0.4871, 0.947], ["O", 0.0976, 0.3921, 0.7677], ["Zr", 0.2533, 0.4831, 0.1275], ["Zr", 0.129, 0.9935, 0.4766], ["O", 0.6663, 0.9471, 0.6176], ["O", 0.5827, 0.0945, 0.2079], ["O", 0.6004, 0.2708, 0.7163], ["Zr", 0.1684, 0.0162, 0.7742], ["O", 0.9069, 0.9644, 0.0476], ["O", 0.1812, 0.7169, 0.0776], ["O", 0.3776, 0.7628, 0.5507], ["Zr", 0.9082, 0.6001, 0.1057], ["Zr", 0.7211, 0.4216, 0.6693], ["Zr", 0.2353, 0.3473, 0.6223], ["O", 0.3064, 0.3322, 0.4618], ["Zr", 0.4352, 0.1666, 0.7755], ["O", 0.3319, 0.5251, 0.6521], ["O", 0.2492, 0.17, 0.6837], ["Zr", 0.3334, 0.7517, 0.9905], ["O", 0.8058, 0.2754, 0.5793], ["O", 0.4088, 0.9011, 0.0615], ["O", 0.8118, 0.1014, 0.738], ["O", 0.793, 0.8979, 0.2837], ["O", 0.5535, 0.7574, 0.6967], ["Zr", 0.4524, 0.7245, 0.3178], ["Zr", 0.1286, 0.7258, 0.2778], ["O", 0.1253, 0.9597, 0.1445], ["O", 0.5448, 0.2411, 0.3892], ["O", 0.0062, 0.9124, 0.8175], ["O", 0.3475, 0.3348, 0.7992], ["O", 0.3836, 0.9809, 0.7631], ["O", 0.4947, 0.4283, 0.9954], ["Zr", 0.1798, 0.2967, 0.9117], ["Zr", 0.7398, 0.5243, 0.3701], ["Zr", 0.7206, 0.2031, 0.2884], ["O", 0.0432, 0.8607, 0.3789], ["O", 0.5705, 0.5126, 0.2802], ["O", 0.6646, 0.2995, 0.1313], ["O", 0.3974, 0.5776, 0.4203], ["O", 0.2084, 0.9017, 0.9262], ["O", 0.1338, 0.6581, 0.4698], ["O", 0.0285, 0.0602, 0.6256], ["O", 0.859, 0.8202, 0.5591], ["O", 0.7965, 0.578, 0.768], ["O", 0.9675, 0.6787, 0.938], ["Zr", 0.9518, 0.6631, 0.5182], ["Zr", 0.9534, 0.9783, 0.233], ["Ba", 0.6631, 0.9151, 0.0715], ["Zr", 0.8546, 0.9255, 0.7193], ["O", 0.5212, 0.157, 0.9407], ["O", 0.8693, 0.147, 0.2037], ["O", 0.6226, 0.7018, 0.4489], ["O", 0.168, 0.3115, 0.0888], ["O", 0.36, 0.1304, 0.1968], ["O", 0.7642, 0.5274, 0.1808], ["Zr", 0.4038, 0.5125, 0.8443], ["Zr", 0.5001, 0.2517, 0.0946], ["O", 0.9013, 0.6269, 0.3468], ["Zr", 0.666, 0.6856, 0.8344], ["O", 0.9751, 0.7677, 0.1648], ["Zr", 0.6795, 0.1393, 0.6032], ["Zr", 0.4521, 0.0832, 0.3553], ["O", 0.8622, 0.3619, 0.7852], ["O", 0.7462, 0.8491, 0.8383], ["O", 0.3, 0.0339, 0.4427], ["O", 0.5683, 0.5278, 0.7418]]}, "structure_after_r2scan": {"lattice_angstrom": [[10.642, -0.025, -0.164], [-0.025, 11.009, 0.083], [-0.164, 0.083, 11.281]], "sites_fractional": [["Ba", 0.0595, 0.321, 0.3226], ["Zr", 0.5012, 0.6194, 0.5721], ["Ba", 0.817, 0.2199, 0.9735], ["Zr", 0.2233, 0.7029, 0.6504], ["Zr", 0.6029, 0.5499, 0.0974], ["O", 0.0378, 0.1751, 0.8479], ["O", 0.2079, 0.8961, 0.6526], ["Zr", 0.9555, 0.2363, 0.6814], ["O", 0.0653, 0.2981, 0.5527], ["O", 0.6033, 0.7236, 0.1679], ["O", 0.2706, 0.1372, 0.9184], ["O", 0.0915, 0.5385, 0.2159], ["O", 0.4774, 0.0908, 0.6134], ["Zr", 0.282, 0.024, 0.0685], ["O", 0.0449, 0.1021, 0.3655], ["O", 0.0544, 0.641, 0.7124], ["O", 0.3732, 0.388, 0.2103], ["O", 0.6898, 0.0749, 0.4231], ["Zr", 0.4617, 0.9061, 0.6517], ["O", 0.5153, 0.6577, 0.9364], ["O", 0.5929, 0.4604, 0.5102], ["O", 0.8092, 0.3637, 0.3476], ["Zr", 0.0365, 0.8408, 0.0016], ["O", 0.8346, 0.5015, 0.5402], ["Zr", 0.4455, 0.4084, 0.3759], ["O", 0.3149, 0.6931, 0.8135], ["Zr", 0.9623, 0.5246, 0.8283], ["Zr", 0.7092, 0.8762, 0.434], ["O", 0.5281, 0.8946, 0.3495], ["O", 0.3964, 0.6177, 0.1265], ["O", 0.745, 0.5676, 0.9727], ["O", 0.9864, 0.4421, 0.9905], ["O", 0.2776, 0.7519, 0.2864], ["O", 0.2402, 0.4905, 0.9323], ["O", 0.089, 0.3925, 0.7564], ["Zr", 0.2433, 0.5, 0.1114], ["Zr", 0.1372, 0.0065, 0.4864], ["O", 0.6592, 0.9438, 0.6091], ["O", 0.5906, 0.1132, 0.192], ["O", 0.5908, 0.2684, 0.7115], ["Zr", 0.1572, 0.0217, 0.7834], ["O", 0.9063, 0.9627, 0.0557], ["O", 0.1808, 0.692, 0.0454], ["O", 0.377, 0.7675, 0.5562], ["Zr", 0.9302, 0.5871, 0.0955], ["Zr", 0.7114, 0.4176, 0.6608], ["Zr", 0.2321, 0.3453, 0.6253], ["O", 0.2948, 0.3494, 0.4644], ["Zr", 0.4372, 0.1663, 0.786], ["O", 0.3271, 0.5313, 0.6525], ["O", 0.2486, 0.1622, 0.6827], ["Zr", 0.3414, 0.7513, 0.9874], ["O", 0.7942, 0.2687, 0.5755], ["O", 0.4089, 0.8941, 0.082], ["O", 0.7962, 0.1012, 0.7379], ["O", 0.8047, 0.9077, 0.2929], ["O", 0.5623, 0.7501, 0.6955], ["Zr", 0.4647, 0.7113, 0.2909], ["Zr", 0.104, 0.7114, 0.3163], ["O", 0.1309, 0.9633, 0.1427], ["O", 0.5348, 0.2425, 0.3828], ["O", 0.9999, 0.9133, 0.827], ["O", 0.3427, 0.3356, 0.7962], ["O", 0.4176, 0.9754, 0.8037], ["O", 0.4839, 0.4252, 0.9918], ["Zr", 0.1726, 0.3052, 0.9108], ["Zr", 0.748, 0.5334, 0.3706], ["Zr", 0.7238, 0.216, 0.2886], ["O", 0.0618, 0.8775, 0.3813], ["O", 0.5709, 0.5253, 0.2812], ["O", 0.653, 0.3336, 0.1451], ["O", 0.3987, 0.5841, 0.4177], ["O", 0.2098, 0.903, 0.9309], ["O", 0.1168, 0.6562, 0.4961], ["O", 0.0181, 0.0565, 0.6348], ["O", 0.8602, 0.8263, 0.5704], ["O", 0.8095, 0.6009, 0.7299], ["O", 0.9527, 0.6819, 0.9376], ["Zr", 0.9318, 0.6553, 0.5604], ["Zr", 0.9633, 0.9871, 0.2362], ["Ba", 0.6621, 0.9211, 0.0786], ["Zr", 0.8445, 0.927, 0.724], ["O", 0.5267, 0.1714, 0.9498], ["O", 0.8705, 0.1553, 0.2027], ["O", 0.6299, 0.6997, 0.4472], ["O", 0.1839, 0.3162, 0.0824], ["O", 0.3595, 0.1338, 0.1917], ["O", 0.7871, 0.5467, 0.1918], ["Zr", 0.4045, 0.5146, 0.8396], ["Zr", 0.4881, 0.2621, 0.0986], ["O", 0.897, 0.6568, 0.3831], ["Zr", 0.6759, 0.6766, 0.834], ["O", 0.982, 0.7557, 0.1674], ["Zr", 0.6629, 0.1354, 0.5971], ["Zr", 0.464, 0.0727, 0.3391], ["O", 0.8501, 0.367, 0.7841], ["O", 0.7423, 0.8459, 0.8484], ["O", 0.3095, 0.0334, 0.4296], ["O", 0.5708, 0.5236, 0.739]]}, "run_times": ["r²SCAN and HSE06 on the channel's crystal in our DFT code (8 atoms): 8 s on 16 vCPUs (Intel Xeon).", "melt, quench and vibrations of the glass with PET-MAD, 6 runs (99 atoms): 1,685 to 2,262 s each on 4 vCPUs (AMD EPYC, Intel Xeon).", "r²SCAN relaxation of the glass in our DFT code, 6 runs (99 atoms): 126 to 374 s each on 16 vCPUs (AMD EPYC).", "levels of the glass in our DFT code, once with HSE06 and twice with dielectric-dependent PBE0, 6 runs (99 atoms): 277 to 723 s each on 16 vCPUs (AMD EPYC, Intel Xeon).", "melt and quench of the insulator on the channel with PET-MAD, 10 runs (270 atoms): 706 to 1,478 s each on 16 vCPUs (AMD EPYC, Intel Xeon).", "r²SCAN relaxation of the stack in our DFT code, 10 runs (366 atoms): 231 to 493 s each on 16 vCPUs (AMD EPYC, Intel Xeon)."]}